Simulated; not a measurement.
{"material": "Pm-3n Nb₃Te(100) on Pmmn RuB₂(110)", "family": "joints between two conductors", "design": {"substrate": "RuB2", "film": "Nb3Te", "fit": 1}, "method": "One abrupt interface between two stoichiometric slabs in vacuum, at 0 K, with the film strained to the substrate. Indices are on the axes of each space group's standard setting. Each crystal was relaxed beforehand in r²SCAN+rVV10 in VASP. The learned potential PET-MAD ranked its faces and endings, and with D3 chose the arrangement, and but for magnetic metals and some other magnets set the film's thinning and inner displacements and each slab's far face, which DFT holds as they are. r²SCAN+rVV10 in our DFT code (PAW, 480 eV, dipole correction) relaxed up to 6 Å on each side of the interface, and the same atoms of each slab alone, for up to three pairs of endings. The values are those of the pair with the highest work of separation less the cost of its two cuts, which is the potential's less what the bare slabs gain in DFT.", "check_against_measurements": {"summary": "The works were compared with published values for 30 pairs. The 6 pairs of solid elements, whose values rest on estimated surface energies, were 0.27 J/m² off (root mean square), but the 24 of a metal on a carbide, nitride or boride, mostly measured as liquid drops and then raised by 28% (the median by which the solid metals' calculated surface energies exceed their liquids' measured surface tensions), were 1.3 J/m² too high on average, and their differences hardly beat predicting none (1.15 against 1.26 J/m²). The work functions of 41 faces, nearly all of elements, were 0.31 eV off, and 0.11 eV too low on average. Works between other compounds, and the distance, are unchecked. About a fifth of the library was added after this comparison: most of its magnets, ordered alloys and semimetals, every crystal of over 24 atoms, and those with Pr, Nd or a noble gas.", "properties": {"work of separation": {"bar": "missed, with an error in a change of 1.18 J/m², against a bar of 0.45 and 1.44 for predicting no change", "least_change_taken_as_resolved": "1.45 J/m²"}, "contact potential": {"bar": "missed, with an error in a change of 0.41 eV, against a bar of 0.30 and 0.82 for predicting no change", "least_change_taken_as_resolved": "0.45 eV"}}}, "warnings": ["Nothing tests how far the two crystals would react in time, or whether this interface could be grown. Other faces, endings or oxygen contents can give very different values."], "substrate": {"formula": "RuB2", "space_group": "Pmmn", "lattice_lengths_A": [2.861, 4.645, 4.038], "face": "(110)", "cells_in_the_ending": 1, "outer_planes_before_relaxing": "B₂, Ru₂ at 0.5 Å, B₂ at 1.0 Å, B₂ at 2.4 Å", "on_the_relaxed_bare_face": "each element's outermost atom lies at a depth of 0.0 Å for B and 0.4 Å for Ru", "bare_work_function_eV": 5.4}, "film": {"formula": "Nb3Te", "space_group": "Pm-3n", "lattice_lengths_A": [5.254, 5.254, 5.254], "face": "(100)", "cells_in_the_ending": 1, "outer_planes_before_relaxing": "Nb, Nb₂Te at 1.3 Å, Nb at 2.6 Å", "on_the_relaxed_bare_face": "each element's outermost atom lies at a depth of 0.0 Å for Nb and 1.0 Å for Te", "note": "The lattice lengths are the unstrained crystal's, and the bare levels the strained film's.", "bare_work_function_eV": 3.71}, "fit": "3 cells of Nb₃Te(100) on 4 of RuB₂(110), with [010] along [1-10], in 88.1 Å² and 180 atoms; the film is strained by +3.8% and +2.5% in the plane and −1.4% along its normal", "values": {"work_of_separation_J_per_m2": 3.45, "shortest_distance_across_A": 2.19, "contact_potential_eV": -1.69}, "standard_errors": {}, "definitions": {"work_of_separation_J_per_m2": "The energy to part the interface into two relaxed slabs, with the film still strained.", "shortest_distance_across_A": "The shortest distance between an atom of the substrate and one of the film.", "contact_potential_eV": "The film's work function less the substrate's, on the bare faces that join."}, "search": ["the learned potential PET-MAD, with D3's dispersion, relaxed 32 placings of 2 pairs of endings, and has a work of separation of 3.80 J/m² for this one", "RuB₂ ends, before relaxing and in one cell of its face, in B₂, Ru₂ at 0.5 Å, B₂ at 1.0 Å, B₂ at 2.4 Å", "Nb₃Te ends, before relaxing and in one cell of its face, in Nb, Nb₂Te at 1.3 Å, Nb at 2.6 Å"], "other_endings": ["in the same DFT with Nb₃Te ending in Nb₂Te, Nb at 1.3 Å, Nb₂Te at 2.6 Å, which ranks 0.47 J/m² behind: contact potential −1.55 eV and work of separation 3.03 J/m², with a bare work function of 3.85 eV for Nb₃Te and Nb–B nearest across (its joined cell's furthest atom, of Nb, moved 0.43 Å)"], "bonding": "shortest distance across 2.19 Å (Nb–B, the film's atom first); contacts within 1.17 times their covalent radii and 0.7 Å of both atoms' shortest: Nb–B 17.0 per nm² at 2.19–2.80 Å, Nb–Ru 7.9 per nm² at 2.38–3.47 Å", "structure": {"cell_A": [[0.0, 5.455, 0.0], [-16.151, 0.0, 0.0], [0.0, 0.0, 38.4]], "symbols": "B B Ru Ru B B B B Ru Ru B B B B Ru Ru B B B B Ru Ru B B B B Ru Ru B B B B Ru Ru B B B B Ru Ru B B B B Ru Ru B B B B Ru Ru B B B B Ru Ru B B B B Ru Ru B B B B Ru Ru B B B B Ru Ru B B B B Ru Ru B B B B Ru Ru B B B B Ru Ru B B B B Ru Ru B B B B Ru Ru B B B B Ru Ru B B B B Ru Ru B B Nb Nb Te Nb Nb Nb Te Nb Nb Nb Te Nb Nb Nb Te Nb Nb Nb Te Nb Nb Nb Te Nb Nb Nb Te Nb Nb Nb Te Nb Nb Nb Te Nb Nb Nb Te Nb Nb Nb Te Nb Nb Nb Te Nb Nb Nb Te Nb Nb Nb Te Nb Nb Nb Te Nb", "substrate_atoms": 120, "positions_from_the_learned_potential_A": [[-9.51, 1.45, 7.4], [-10.67, 4.18, 7.4], [-11.49, 0.61, 7.8], [-8.69, 3.34, 7.8], [-10.67, 2.57, 8.06], [-9.51, 5.3, 8.06], [-9.54, 2.94, 9.69], [-10.65, 0.21, 9.69], [-11.5, 2.17, 10.2], [-8.69, 4.9, 10.2], [-10.64, 4.12, 10.64], [-9.54, 1.39, 10.64], [-9.54, 4.45, 12.12], [-10.65, 1.73, 12.12], [-11.5, 3.68, 12.6], [-8.69, 0.95, 12.6], [-10.65, 0.18, 13.07], [-9.54, 2.91, 13.07], [-9.54, 0.51, 14.57], [-10.65, 3.24, 14.56], [-11.5, 5.18, 15.01], [-8.69, 2.5, 15.02], [-10.64, 1.7, 15.51], [-9.55, 4.41, 15.57], [-9.59, 2.04, 17.07], [-10.65, 4.7, 17.13], [-11.48, 1.14, 17.36], [-8.72, 3.98, 17.55], [-10.74, 3.09, 18.14], [-9.55, 0.47, 18.09], [-5.47, 1.45, 7.4], [-6.64, 4.18, 7.4], [-7.46, 0.61, 7.8], [-4.65, 3.34, 7.8], [-6.63, 2.57, 8.06], [-5.48, 5.3, 8.06], [-5.5, 2.94, 9.69], [-6.61, 0.21, 9.69], [-7.46, 2.17, 10.2], [-4.65, 4.9, 10.2], [-6.61, 4.12, 10.64], [-5.5, 1.39, 10.64], [-5.5, 4.45, 12.12], [-6.61, 1.73, 12.12], [-7.46, 3.68, 12.6], [-4.66, 0.95, 12.6], [-6.61, 0.18, 13.07], [-5.5, 2.91, 13.07], [-5.51, 0.51, 14.53], [-6.6, 3.25, 14.52], [-7.47, 5.14, 14.94], [-4.64, 2.49, 15.02], [-6.59, 1.7, 15.4], [-5.53, 4.42, 15.51], [-5.57, 2.07, 16.97], [-6.67, 4.76, 17.03], [-7.55, 1.2, 17.14], [-4.69, 4.09, 17.45], [-6.57, 3.22, 18.0], [-5.63, 0.55, 18.04], [-1.43, 1.45, 7.4], [-2.6, 4.18, 7.4], [-3.42, 0.61, 7.8], [-0.61, 3.34, 7.8], [-2.59, 2.57, 8.06], [-1.44, 5.3, 8.06], [-1.46, 2.94, 9.69], [-2.57, 0.21, 9.69], [-3.42, 2.17, 10.2], [-0.61, 4.9, 10.2], [-2.57, 4.12, 10.64], [-1.47, 1.39, 10.64], [-1.46, 4.45, 12.12], [-2.58, 1.73, 12.12], [-3.42, 3.68, 12.6], [-0.62, 0.95, 12.6], [-2.58, 0.18, 13.07], [-1.46, 2.91, 13.07], [-1.48, 0.53, 14.55], [-2.57, 3.26, 14.55], [-3.44, 5.19, 15.0], [-0.62, 2.47, 15.02], [-2.58, 1.7, 15.51], [-1.48, 4.43, 15.52], [-1.53, 2.08, 17.01], [-2.62, 4.81, 17.03], [-3.56, 1.28, 17.38], [-0.62, 4.02, 17.45], [-2.72, 3.28, 17.9], [-1.49, 0.45, 17.85], [-13.55, 1.45, 7.4], [-14.71, 4.18, 7.4], [-15.53, 0.61, 7.8], [-12.73, 3.34, 7.8], [-14.71, 2.57, 8.06], [-13.55, 5.3, 8.06], [-13.57, 2.94, 9.69], [-14.69, 0.21, 9.69], [-15.53, 2.17, 10.2], [-12.73, 4.9, 10.2], [-14.68, 4.12, 10.64], [-13.58, 1.39, 10.64], [-13.58, 4.45, 12.12], [-14.69, 1.73, 12.12], [-15.53, 3.68, 12.6], [-12.73, 0.95, 12.6], [-14.69, 0.18, 13.07], [-13.58, 2.91, 13.07], [-13.6, 0.53, 14.56], [-14.7, 3.25, 14.56], [-15.56, 5.22, 15.04], [-12.74, 2.47, 15.02], [-14.7, 1.71, 15.55], [-13.61, 4.44, 15.48], [-13.65, 2.11, 17.01], [-14.72, 4.82, 17.05], [-15.57, 1.3, 17.54], [-12.72, 4.11, 17.31], [-14.68, 3.31, 18.07], [-13.6, 0.48, 17.9], [-10.15, 3.3, 30.61], [-10.14, 0.66, 30.61], [-7.46, 4.69, 31.0], [-7.45, 1.97, 29.69], [-8.81, 4.71, 28.3], [-6.11, 4.7, 28.3], [-10.15, 1.98, 28.17], [-7.45, 1.98, 27.02], [-10.15, 3.35, 25.69], [-10.15, 0.61, 25.69], [-7.46, 4.71, 25.69], [-7.44, 1.98, 24.45], [-8.81, 4.74, 23.13], [-6.09, 4.67, 23.14], [-10.15, 2.01, 23.07], [-7.45, 1.94, 21.91], [-10.11, 3.48, 20.45], [-10.32, 0.88, 20.31], [-7.4, 4.61, 20.62], [-7.61, 1.8, 19.45], [-4.77, 3.3, 30.61], [-4.76, 0.66, 30.61], [-2.07, 4.69, 31.0], [-2.07, 1.97, 29.69], [-3.42, 4.71, 28.3], [-0.72, 4.7, 28.3], [-4.76, 1.98, 28.17], [-2.07, 1.98, 27.02], [-4.76, 3.35, 25.69], [-4.77, 0.61, 25.69], [-2.07, 4.71, 25.69], [-2.09, 1.97, 24.43], [-3.42, 4.66, 23.12], [-0.71, 4.71, 23.13], [-4.76, 1.94, 23.0], [-2.07, 1.96, 21.91], [-4.82, 3.1, 20.12], [-4.76, 0.46, 20.24], [-2.07, 4.7, 20.6], [-1.74, 2.02, 19.38], [-15.53, 3.3, 30.61], [-15.53, 0.66, 30.61], [-12.84, 4.69, 31.0], [-12.84, 1.97, 29.69], [-14.19, 4.71, 28.3], [-11.49, 4.7, 28.3], [-15.53, 1.98, 28.17], [-12.84, 1.98, 27.02], [-15.53, 3.35, 25.69], [-15.53, 0.61, 25.69], [-12.84, 4.71, 25.69], [-12.83, 1.99, 24.41], [-14.19, 4.72, 23.13], [-11.49, 4.75, 23.14], [-15.54, 2.0, 23.1], [-12.86, 2.06, 21.86], [-15.52, 3.28, 20.41], [-15.49, 0.63, 20.54], [-12.83, 4.82, 20.6], [-13.01, 2.22, 19.25]], "relaxed_positions_A": [[-9.51, 1.45, 7.4], [-10.67, 4.18, 7.4], [-11.49, 0.61, 7.8], [-8.69, 3.34, 7.8], [-10.67, 2.57, 8.06], [-9.51, 5.3, 8.06], [-9.54, 2.94, 9.69], [-10.65, 0.21, 9.69], [-11.5, 2.17, 10.2], [-8.69, 4.9, 10.2], [-10.64, 4.12, 10.64], [-9.54, 1.39, 10.64], [-9.54, 4.45, 12.12], [-10.65, 1.73, 12.12], [-11.5, 3.68, 12.6], [-8.69, 0.95, 12.6], [-10.65, 0.18, 13.07], [-9.54, 2.91, 13.07], [-9.54, 0.52, 14.58], [-10.65, 3.26, 14.57], [-11.5, 5.2, 15.02], [-8.68, 2.49, 15.01], [-10.62, 1.7, 15.52], [-9.55, 4.42, 15.57], [-9.57, 2.06, 17.09], [-10.63, 4.73, 17.14], [-11.48, 1.21, 17.4], [-8.69, 4.01, 17.52], [-10.71, 3.15, 18.12], [-9.54, 0.47, 18.12], [-5.47, 1.45, 7.4], [-6.64, 4.18, 7.4], [-7.46, 0.61, 7.8], [-4.65, 3.34, 7.8], [-6.63, 2.57, 8.06], [-5.48, 5.3, 8.06], [-5.5, 2.94, 9.69], [-6.61, 0.21, 9.69], [-7.46, 2.17, 10.2], [-4.65, 4.9, 10.2], [-6.61, 4.12, 10.64], [-5.5, 1.39, 10.64], [-5.5, 4.45, 12.12], [-6.61, 1.73, 12.12], [-7.46, 3.68, 12.6], [-4.66, 0.95, 12.6], [-6.61, 0.18, 13.07], [-5.5, 2.91, 13.07], [-5.5, 0.52, 14.55], [-6.6, 3.26, 14.54], [-7.46, 5.16, 14.96], [-4.63, 2.49, 15.02], [-6.59, 1.71, 15.43], [-5.52, 4.44, 15.52], [-5.53, 2.09, 17.01], [-6.64, 4.8, 17.06], [-7.53, 1.24, 17.19], [-4.66, 4.12, 17.47], [-6.54, 3.28, 18.0], [-5.61, 0.58, 18.07], [-1.43, 1.45, 7.4], [-2.6, 4.18, 7.4], [-3.42, 0.61, 7.8], [-0.61, 3.34, 7.8], [-2.59, 2.57, 8.06], [-1.44, 5.3, 8.06], [-1.46, 2.94, 9.69], [-2.57, 0.21, 9.69], [-3.42, 2.17, 10.2], [-0.61, 4.9, 10.2], [-2.57, 4.12, 10.64], [-1.47, 1.39, 10.64], [-1.46, 4.45, 12.12], [-2.58, 1.73, 12.12], [-3.42, 3.68, 12.6], [-0.62, 0.95, 12.6], [-2.58, 0.18, 13.07], [-1.46, 2.91, 13.07], [-1.48, 0.53, 14.56], [-2.56, 3.26, 14.56], [-3.43, 5.2, 15.02], [-0.62, 2.47, 15.02], [-2.58, 1.7, 15.52], [-1.47, 4.43, 15.54], [-1.5, 2.08, 17.01], [-2.58, 4.8, 17.06], [-3.5, 1.3, 17.42], [-0.58, 3.99, 17.46], [-2.71, 3.3, 17.96], [-1.43, 0.43, 17.9], [-13.55, 1.45, 7.4], [-14.71, 4.18, 7.4], [-15.53, 0.61, 7.8], [-12.73, 3.34, 7.8], [-14.71, 2.57, 8.06], [-13.55, 5.3, 8.06], [-13.57, 2.94, 9.69], [-14.69, 0.21, 9.69], [-15.53, 2.17, 10.2], [-12.73, 4.9, 10.2], [-14.68, 4.12, 10.64], [-13.58, 1.39, 10.64], [-13.58, 4.45, 12.12], [-14.69, 1.73, 12.12], [-15.53, 3.68, 12.6], [-12.73, 0.95, 12.6], [-14.69, 0.18, 13.07], [-13.58, 2.91, 13.07], [-13.59, 0.53, 14.56], [-14.69, 3.25, 14.56], [-15.56, 5.22, 15.05], [-12.72, 2.46, 15.0], [-14.69, 1.71, 15.54], [-13.59, 4.43, 15.49], [-13.61, 2.1, 17.01], [-14.7, 4.79, 17.08], [-15.54, 1.31, 17.53], [-12.69, 4.06, 17.32], [-14.66, 3.29, 18.08], [-13.57, 0.46, 17.91], [-10.08, 3.36, 30.66], [-10.08, 0.73, 30.66], [-7.39, 4.75, 31.05], [-7.39, 2.03, 29.74], [-8.74, 4.77, 28.35], [-6.04, 4.77, 28.36], [-10.08, 2.04, 28.22], [-7.39, 2.04, 27.07], [-10.08, 3.41, 25.74], [-10.08, 0.67, 25.74], [-7.39, 4.77, 25.74], [-7.38, 2.05, 24.5], [-8.75, 4.8, 23.18], [-6.03, 4.74, 23.19], [-10.08, 2.09, 23.14], [-7.36, 2.01, 21.98], [-10.06, 3.51, 20.47], [-10.18, 0.92, 20.45], [-7.35, 4.68, 20.65], [-7.56, 1.93, 19.48], [-4.7, 3.36, 30.66], [-4.7, 0.73, 30.66], [-2.01, 4.75, 31.05], [-2.0, 2.03, 29.74], [-3.36, 4.77, 28.35], [-0.66, 4.77, 28.36], [-4.7, 2.04, 28.22], [-2.0, 2.04, 27.07], [-4.7, 3.41, 25.74], [-4.7, 0.67, 25.74], [-2.01, 4.77, 25.74], [-2.0, 2.03, 24.49], [-3.37, 4.72, 23.17], [-0.64, 4.77, 23.18], [-4.69, 2.0, 23.07], [-2.03, 2.0, 21.96], [-4.71, 3.17, 20.09], [-4.71, 0.5, 20.26], [-2.01, 4.75, 20.63], [-1.68, 2.03, 19.42], [-15.47, 3.36, 30.66], [-15.46, 0.73, 30.66], [-12.77, 4.75, 31.05], [-12.77, 2.03, 29.74], [-14.12, 4.77, 28.35], [-11.42, 4.77, 28.36], [-15.46, 2.04, 28.22], [-12.77, 2.04, 27.07], [-15.47, 3.41, 25.74], [-15.47, 0.67, 25.74], [-12.77, 4.77, 25.74], [-12.77, 2.06, 24.47], [-14.13, 4.79, 23.18], [-11.41, 4.81, 23.19], [-15.47, 2.07, 23.15], [-12.77, 2.11, 21.92], [-15.45, 3.32, 20.48], [-15.43, 0.72, 20.58], [-12.76, 4.86, 20.66], [-12.99, 2.23, 19.32]], "largest_force_eV_per_A": 0.038}, "run_times": ["structure search with the learned potential PET-MAD and D3 (180 atoms): 502 s on 16 vCPUs (AMD EPYC).", "r²SCAN+rVV10 relaxation of a slab in our DFT code, 5 runs (60 to 180 atoms): 94 to 1,656 s each on 16 vCPUs (AMD EPYC, Intel Xeon).", "r²SCAN+rVV10 single point of a slab in our DFT code, 5 runs (60 to 180 atoms): 63 to 342 s each on 16 vCPUs (AMD EPYC, Intel Xeon)."]}